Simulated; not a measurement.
{"formula": "Sr3Mg2Sn4", "space_group": "C2/m", "property": "orbital make-up of the electronic states", "method": {"name": "r²SCAN, with Löwdin's projections of the states", "program": "our DFT code", "known_error": "In our tests on 61 crystals, our DFT code and VASP agreed within 0.05 eV on a centre and 1 point on a share nine times in ten, but another choice of orbitals often changes a share by 10 to 60% of itself, and typically moves a centre by 0.1 eV, or by 0.3 for an early metal's d and 0.7 for a metal's p."}, "notes": ["Our DFT code projects the states on free atoms' orbitals, made orthogonal by Löwdin's method, and our own script averages over energy, so counts and shares are approximate.", "A shell's centre is the mean energy of the middle 80% of its filled states, over all its element's atoms, and its marks are the means around their 10% and 90% points. Its count includes its share of the bonds, so a formally empty shell has one too.", "Energies are from the Fermi level, and states are counted down to −17 eV. A shell may have gaps between its marks, so its centre is a mean and needn't be a level. Weight in a distant band can pull a mark far out, and the centre too.", "Densities of states are of both spins, and are converged to about 5%, except beside narrow peaks and in dips. Those at the Fermi level are averaged over about 0.1 eV, so beside a steep edge they take in its tail.", "The rest of the states lies in shells that aren't named, such as most elements' outer s, or in no orbital, as between the atoms. Most metals' empty p shells aren't projected on, so their neighbours' counts and shares take in part of that weight.", "The empty d shell of Sr is projected on for the shares, and not for the counts.", "The d shell of Sr is wide enough to take in part of the neighbours' states, so its weight at the Fermi level can be too high.", "These states are calculated without spin–orbit coupling, which would split Sn 5p."], "values": {"filled_shells": {"Sn 5s": {"electrons_per_atom": 1.6, "centre_eV": -7.36, "lower_mark_eV": -8.8, "upper_mark_eV": -4.2}, "Sn 5p": {"electrons_per_atom": 3.8, "centre_eV": -2.04, "lower_mark_eV": -4.4, "upper_mark_eV": -0.7}}, "states_at_the_fermi_level_per_eV_per_atom": 0.21, "mean_states_per_eV_per_atom_in_ranges_from_the_fermi_level": {"−1.5 to 0 eV": 0.46, "−0.3 to 0 eV": 0.21, "0 to 0.3 eV": 0.25, "0 to 1.5 eV": 0.37}, "shares_at_the_fermi_level_percent": {"Sn 5p": 51, "Sr 4d": 31, "Sn 5s": 6, "the rest": 12}, "states_at_the_fermi_level_per_eV_per_atom_of_its_element": {"Sr 4d": 0.2, "Sn 5s": 0.03, "Sn 5p": 0.24}}, "structure": {"cell": {"a": 12.773, "b": 4.773, "c": 9.424, "beta": 105.46}, "sites": [["Sr", "2a", 0, 0, 0], ["Sr", "4i", 0.3881, 0, 0.299], ["Mg", "4i", 0.3021, 0, 0.6274], ["Sn", "4i", 0.0799, 0, 0.404], ["Sn", "4i", 0.2915, 0, 0.9335]], "relaxed_in": "r²SCAN", "starting_structure": "a calculated one from the Alexandria database"}, "ground_state": {"method": "r²SCAN", "program": "our DFT code", "energy_above_hull_meV_per_atom": 18, "magnetic_order": "none"}, "notes_on_the_results": {"notes": ["Within 1.5 eV of the Fermi level the density of states, per eV and atom and averaged over about 0.1 eV, is highest (0.78) at the lower end of that range. Within 1.5 eV of the Fermi level it is lowest (0.15) at +0.75 eV."]}, "run_times": {"this_property": ["Our DFT code, r²SCAN single point with density of states, 2 runs (9 atoms, 256 k-points, 1,800-point k-mesh for the density of states): 46 to 50 s each on 16 vCPUs (AMD EPYC).", "Of these, the runs added for the analysis of the shells (methods run: r²SCAN) used 13 vCPU-minutes.", "Of these, the runs added for the analysis of the Fermi level (methods run: r²SCAN) used 12 vCPU-minutes.", "A calculation may also rest on runs that weren't added for it."]}}